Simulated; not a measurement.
{"formula": "Ru4Rh3Pt2", "space_group": "C2/m", "property": "relaxed structure and formation energy", "method": {"name": "r²SCAN", "program": "dft", "known_error": "On alloys and other crystals with few anions or none in our tests, it missed measured formation enthalpies by 0.05 eV per atom and volumes by 1.5% on average. Its competing phases and elements may have used any of our builds. Put on one zero, their energies agreed within 0.13 meV per atom in nine of ten, but about one magnetic run in fifty ended in another state."}, "notes": ["A learned potential took the relaxation's first steps, and DFT finished it. No distortion of lower symmetry was looked for, except any that an order of spins or orbitals brings, so the crystal may be unstable against one.", "The values with spin–orbit coupling rest on a further run, with no atom moved. All the others leave it out.", "The hull is built from a list of measured and predicted phases of these elements, in the same method. Most of those were relaxed by a learned potential and then loosely by DFT, which in a few left the potential's cell as it was.", "In our tests the cohesive energies of 22 transition metals missed by 0.4 eV per atom on average, and a compound carries its elements' errors in proportion.", "The states at the Fermi level are averaged over about 0.1 eV.", "A label such as Ru1 counts that element's sites, in the structure's order.", "The formation energy is relative to hcp Ru, fcc Rh and fcc Pt.", "Our list of phases has no other structure of this formula, so none was compared."], "structure": {"cell": {"a": 11.497, "b": 3.808, "c": 6.049, "beta": 108.55}, "sites": [["Ru", "4i", 0.1092, 0, 0.6746], ["Ru", "4i", 0.3311, 0, 0.0039], ["Rh", "2a", 0, 0, 0], ["Rh", "4i", 0.4502, 0, 0.6718], ["Pt", "4i", 0.2229, 0, 0.3305]], "relaxed_in": "r²SCAN", "before_relaxation": {"source": "a calculated one from the Alexandria database", "space_group": "C2/m", "cell": {"a": 11.612, "b": 3.844, "c": 6.107, "beta": 108.53}, "sites": [["Ru", "4i", 0.1093, 0, 0.6739], ["Ru", "4i", 0.331, 0, 0.0032], ["Rh", "2a", 0, 0, 0], ["Rh", "4i", 0.4501, 0, 0.6717], ["Pt", "4i", 0.2231, 0, 0.3304]]}}, "values": {"formation_energy_eV_per_atom": 0.001, "energy_above_hull_meV_per_atom": 33, "cohesive_energy_eV_per_atom": 5.87, "band_gap_eV": 0.0, "states_at_fermi_level_per_eV_per_atom": 0.94, "unenhanced_sommerfeld_coefficient_mJ_per_K2_per_mol_of_atoms": 2.22, "density_g_per_cm3": 14.59, "volume_Å3_per_atom": 13.95, "magnetic_order": "none", "formation_energy_with_spin_orbit_eV_per_atom": 0.0, "band_gap_with_spin_orbit_eV": 0.0, "states_at_fermi_level_with_spin_orbit_per_eV_per_atom": 0.93, "dimensions_of_bonding": 3, "is_polar": false, "nearest_neighbours_Å": {"Ru–Rh": 2.64, "Ru–Pt": 2.65}, "neighbours": {"Ru1": "5 Rh (2 at 2.64, 1 at 2.65 and 2 at 2.75 Å), 4 Ru (2 at 2.65, 1 at 2.69 and 1 at 2.72 Å) and 3 Pt (2 at 2.72 and 1 at 2.79 Å) [cuboctahedron]", "Ru2": "3 Pt (1 at 2.65 and 2 at 2.70 Å), 5 Ru (2 at 2.65, 2 at 2.66 and 1 at 2.69 Å) and 4 Rh (1 at 2.65, 2 at 2.72 and 1 at 2.77 Å) [cuboctahedron]", "Rh1": "6 Ru (2 at 2.65 and 4 at 2.72 Å), 4 Rh at 2.68 Å and 2 Pt at 2.70 Å [cuboctahedron]", "Rh2": "6 Ru at 2.64 to 2.77 Å, 3 Rh (1 at 2.67 and 2 at 2.68 Å) and 3 Pt (2 at 2.75 and 1 at 2.77 Å) [cuboctahedron]", "Pt": "6 Ru at 2.65 to 2.79 Å, 4 Rh (1 at 2.70, 2 at 2.75 and 1 at 2.77 Å) and 2 Pt at 2.72 Å [cuboctahedron]"}, "lowest_mixture_of_other_formulas": [{"formula": "Ru3Rh5Pt4", "space_group": "Pmm2", "share_of_atoms": 0.444, "formation_energy_eV_per_atom": -0.043, "structure_is_from": "our own calculations"}, {"formula": "RuRh2Pt", "space_group": "P4/mmm", "share_of_atoms": 0.296, "formation_energy_eV_per_atom": -0.04, "structure_is_from": "our own calculations"}, {"formula": "Ru", "share_of_atoms": 0.259}], "energy_above_that_mixture_meV_per_atom": 33}, "notes_on_the_results": {"notes": ["No lower state came from starting with parallel or opposed spins."]}, "run_times": {"relaxation_and_ground_state": ["The learned potential PET-MAD, first guess at the structure, which DFT may not use (9 atoms): 11 s on 4 vCPUs (AMD EPYC).", "r²SCAN single point, 5 runs (9 atoms): from 10 s to 12 s (both of those: 270 k-points, light settings) on 4 vCPUs (AMD EPYC), summing to 55 s.", "r²SCAN single point, 17 runs: from 7 s (9 atoms, 270 k-points, spin-polarised, light settings) to 25 s (18 atoms, 144 k-points, spin-polarised, light settings) on 16 vCPUs (AMD EPYC), summing to 3.4 min.", "r²SCAN relaxation (9 atoms, 360 k-points, 5 steps): 13 s on 16 vCPUs (AMD EPYC).", "r²SCAN single point with band energies (9 atoms, 360 k-points, bands at 465 k-points): 19 s on 16 vCPUs (AMD EPYC).", "r²SCAN single point with density of states (9 atoms, 240 k-points, 1,920-point k-mesh for the density of states): 13 s on 16 vCPUs (AMD EPYC).", "r²SCAN+SOC single point with density of states (9 atoms, 240 k-points, 1,920-point k-mesh for the density of states): 62 s on 16 vCPUs (AMD EPYC).", "Together these used 87 vCPU-minutes."]}}